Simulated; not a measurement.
{"formula": "SrCdSi", "space_group": "P6_3/mmc", "property": "plasma frequency and Fermi velocity", "method": {"name": "r²SCAN", "program": "The DFT code and BoltzTraP2 26.3.1", "known_error": "In our tests on 28 metals, its plasma frequencies missed the measured ones by 13% in the median and were mostly too high, most of all in the magnets Fe and FeSn, at 1.7 and 2.6 times the measured."}, "notes": ["BoltzTraP2 interpolated the bands from 1694 irreducible k-points. The sums over the Fermi surface are at 300 K, without spin–orbit coupling. The plasma frequency is Drude's, unscreened. All electrons are taken to have one mean free path λ, which isn't calculated. Correlations that make electrons heavier are left out."], "caution": "Some of these results are doubtful; see the notes after them.", "structure": {"cell": {"a": 4.548, "c": 8.889}, "sites": [["Sr", "2a", 0, 0, 0], ["Cd", "2c", "1/3", "2/3", 0.25], ["Si", "2d", "1/3", "2/3", 0.75]], "relaxed_in": "r²SCAN", "starting_structure": "a calculated one, made by putting other elements into a structure from the Materials Project or the Crystallography Open Database and relaxing it with the learned potential PET-OMat"}, "values": {"plasma_frequency_eV": 0.79, "rms_fermi_velocity_1e5_m_per_s": 3.0, "resistivity_times_mean_free_path_1e-16_ohm_m2": 300, "lowest_plasma_frequency_eV": 0.51, "highest_plasma_frequency_eV": 0.9, "resistivity_times_mean_free_path_along_best_axis_1e-16_ohm_m2": 262, "resistivity_times_mean_free_path_along_worst_axis_1e-16_ohm_m2": 423}, "ground_state": {"method": "r²SCAN", "program": "dft", "energy_above_hull_meV_per_atom": 0, "magnetic_order": "none"}, "notes_on_the_results": {"notes": ["The plasma frequency is 0.90 eV in the ab plane and 0.51 along c, with a root mean square of 0.79. On their own k-mesh, these sums have 0.071 states per eV and atom at the Fermi level.", "The resistivity times λ is 262 × 10⁻¹⁶ Ω m² in the ab plane and 423 along c, with a harmonic mean of 300.", "In this method it has few carriers, whose number rests on a slight overlap of the bands, so these figures are only rough.", "The remaining notes are on the crystal's structure and ground state.", "The ground state's bands, in r²SCAN, touch or overlap only slightly, and that functional can close a real gap."]}, "run_times": {"this_property": ["r²SCAN single point with band energies, 2 runs (6 atoms, 405 k-points): 13 s (bands at 56 k-points) and 13 s (bands at 135 k-points) on 4 vCPUs (Intel Xeon).", "r²SCAN single point with band energies, 7 runs (6 atoms, 405 k-points): from 5 s (bands at 320 k-points) to 13 s (bands at 1,694 k-points) on 16 vCPUs (Intel Xeon), summing to 63 s.", "BoltzTraP2, band interpolation and Boltzmann transport, 5 runs (6 atoms, 6 bands): from 5 s (56 irreducible k-points) to 31 s (1,694 irreducible k-points) on 4 vCPUs (AMD EPYC), summing to 53 s.", "Together these used 22 vCPU-minutes."]}}